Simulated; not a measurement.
{"formula": "Sr3CaO4", "space_group": "Cmmm", "property": "elastic stiffness", "method": {"name": "r²SCAN, from the stresses under strains of about 1% with the atoms relaxed, at 0 K", "program": "dft", "known_error": "In our tests of r²SCAN on semiconductors and insulators without moments, the bulk modulus was typically 6% from the measured one (167 crystals), and the shear modulus 4%, mostly too high (57)."}, "notes": ["The constants are the independent ones, in Voigt's notation, with x along a and y in the plane of a and b.", "The first three moduli are a polycrystal's, as Hill's means of Reuss's and Voigt's bounds, and they give the sound speeds and the Debye temperature. The hydrostatic bulk modulus is a single crystal's, in the limit of zero pressure. The minimum conductivity is Cahill's estimate of what vibrations alone would carry in the same solid fully disordered, at high temperature, and isn't the crystal's.", "An elastically stable crystal can still have unstable vibrations.", "The remaining notes are on the crystal's structure and ground state.", "The gap in r²SCAN is typically 20 to 30% too narrow, by our tests."], "caution": "The crystal's structure or ground state is in some doubt; see the notes after the results.", "values": {"bulk_modulus_GPa": 98.1, "shear_modulus_GPa": 63.3, "young_modulus_GPa": 156, "poisson_ratio": 0.23, "elastically_stable": true, "elastic_constants_GPa": {"C11": 182, "C12": 51.1, "C13": 61.9, "C22": 191, "C23": 52.6, "C33": 179, "C44": 59.5, "C55": 68.9, "C66": 60.0}, "density_g_per_cm3": 4.66, "hydrostatic_bulk_modulus_GPa": 98.1, "bulk_modulus_bounds_GPa": [98.1, 98.1], "shear_modulus_bounds_GPa": [63.1, 63.4], "universal_anisotropy_index": 0.03, "bulk_over_shear_modulus": 1.55, "young_moduli_along_x_y_z_GPa": [154, 169, 151], "linear_compressibilities_along_x_y_z_per_TPa": [3.38, 3.38, 3.43], "longitudinal_sound_speed_km_per_s": 6.26, "transverse_sound_speed_km_per_s": 3.68, "mean_sound_speed_km_per_s": 4.08, "debye_temperature_K": 479, "minimum_lattice_thermal_conductivity_W_per_m_K": 1.2}, "structure": {"cell": {"a": 7.181, "b": 10.146, "c": 3.587}, "sites": [["Sr", "2a", 0, 0, 0], ["Sr", "4f", 0.25, 0.25, 0.5], ["Ca", "2b", 0.5, 0, 0], ["O", "4h", 0.2589, 0, 0.5], ["O", "4i", 0, 0.2551, 0]], "relaxed_in": "r²SCAN", "starting_structure": "a calculated one from the Alexandria database"}, "ground_state": {"method": "r²SCAN", "program": "dft", "energy_above_hull_meV_per_atom": 27, "magnetic_order": "none"}, "notes_on_the_results": {"notes": ["The remaining notes are on the crystal's structure and ground state.", "Learned potentials relaxed some other structures of this formula and put them higher, and DFT didn't calculate them, so one may still be lower."]}, "run_times": {"this_property": ["r²SCAN relaxation in a fixed cell for the elastic constants, 6 runs (8 atoms, 128 k-points, 3 steps): 13 to 14 s each on 4 vCPUs (AMD EPYC), summing to 80 s."]}}